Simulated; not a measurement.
{"formula": "La2O2(SO4)", "space_group": "C2/c", "property": "doping limits", "method": {"name": "r²SCAN supercells of the charged native defects, at one k-point, corrected for their size, and set against HSE06's band edges", "program": "VASP 6.6.1, with our DFT code for the band edges and the permittivity, and pydefect 0.10.1 for the correction", "known_error": "Where two crystals' limits differed by 0.75 eV or more, the one with the lower value had reached the higher measured carrier density in 26 of 26 p-type pairs, mostly against three oxides, and 36 of 47 n-type ones, and in wide gaps the limits can be too hopeful by 0.7 eV or more."}, "notes": ["The limits are from vacancies of La, S and O; the vacancy of a whole SO₄ ion; interstitial La, S and O; the antisites O on La, O on S, La on O and S on O. Net charges are in brackets, with any spin. With its electrons paired, each is taken at its usual charges, or, if it has none, at growing charges of both signs, up to one that is too great for it, and beyond 4 only as far as its ions' full charges lead. Unpaired electrons are tried where one of those states has a level for them. A listed state needn't be the defect's stable one anywhere in the gap, and at a high charge may include carriers that the host traps beside it. No molecular ion was calculated as an interstitial. The supercell has 72 atoms, and its images lie 9.6 Å apart. There, at one mean-value k-point, away from Γ, VASP relaxed 127 defect structures with PBEsol, and then, with r²SCAN, each defect's best at each charge that it held. A relaxation stops, often at its first step in the second functional, once it is predicted to gain under 4 meV more in the first or 8 meV in the second, and that gain is counted. One that runs out of steps may have up to 50 meV left. The size correction (after Kumagai and Oba) uses a static permittivity of 10.3 to 17.3 by axis.", "A limit is the Fermi level at which the first of these native defects costs nothing, and says nothing of whether a dopant dissolves or is shallow.", "The remaining notes are on the crystal's structure and ground state.", "The gap in r²SCAN is typically 20 to 30% too narrow, by our tests."], "caution": "Some of these results are doubtful; see the notes after them.", "values": {"host_band_gap_eV": 6.79, "p_type_limit_above_valence_band_eV": 1.09, "n_type_limit_below_conduction_band_eV": 2.34, "growth_for_these_limits": "the best for each doping"}, "structure": {"cell": {"a": 14.409, "b": 4.288, "c": 8.389, "beta": 107.05}, "sites": [["La", "8f", 0.1673, 0.0057, 0.0836], ["S", "4e", 0, 0.442, 0.25], ["O", "8f", 0.001, 0.2387, 0.3941], ["O", "8f", 0.0888, 0.3657, 0.7931], ["O", "8f", 0.2473, 0.4869, 0.6236]], "relaxed_in": "r²SCAN", "starting_structure": "a calculated one from the Materials Project"}, "ground_state": {"method": "r²SCAN", "program": "our DFT code", "energy_above_hull_meV_per_atom": 0, "magnetic_order": "none"}, "notes_on_the_results": {"notes": ["Aligned by the mean electrostatic potential, HSE06's valence-band top lies 0.68 eV below r²SCAN's, and its conduction-band bottom 0.79 eV above r²SCAN's, whose gap is 5.33 eV with the supercell's settings. The chemical potentials are bounded by the crystal's competing phases, calculated in our DFT code with r²SCAN at 0 K, and by O₂ at 1000 K and 1 bar, with free energies from CODATA and the NIST-JANAF tables. Any lower form of its own formula is ignored.", "p-type limit: 1.09 eV, counted from the valence-band top into the gap. With the Fermi level there, the O vacancy (2+) costs nothing. This is in the growth that favours p-type doping most, with chemical potentials, counted from the elements at 0 K, of −8.38 eV for La, −3.28 eV for S and −1.10 eV for O, in equilibrium with O₂ gas at 1000 K and 1 bar and solid La₂(SO₄)₃ (structure by analogy).", "In that growth, with the Fermi level at the valence-band top, the formation energies, in the order in which the donors would pin it, are −2.19 eV for the O vacancy (2+), −1.83 eV for the SO₄ vacancy (2+), −2.28 eV for S on O (6+), −1.82 eV for S on O (5+, spin 1/2), −1.12 eV for S on O (4+), −0.81 eV for interstitial S (4+), −0.72 eV for La on O (5+), 0.46 eV for interstitial S (3+, spin 1/2), 1.02 eV for S on O (3+, spin 1/2), 1.20 eV for interstitial La (3+), 2.78 eV for La on O (4+, spin 1/2), 4.41 eV for O on S (5+, spin 3/2), 1.97 eV for S on O (2+), 3.13 eV for La on O (3+), 4.26 eV for O on S (4+, spin 1), 1.29 eV for the O vacancy (+, spin 1/2), 4.65 eV for O on S (3+, spin 1/2), 2.39 eV for the SO₄ vacancy (+, spin 1/2), 5.38 eV for interstitial La (2+, spin 1/2), 5.39 eV for O on S (2+, spin 1), 7.23 eV for La on O (2+, spin 1/2), 4.60 eV for S on O (+, spin 1/2), 5.58 eV for O on La (+), 6.14 eV for O on S (+, spin 1/2) and 9.61 eV for La on O (+). Where a defect costs more at a greater charge, by these energies it never takes that charge with the Fermi level in the gap. Around the O vacancy (2+), its 4 nearest La (at first 2.38 to 2.44 Å away) move about 0.25 Å outwards, and its nearest O (at first 2.78 Å away) moves about 0.15 Å inwards.", "n-type limit: 2.34 eV, counted from the conduction-band bottom into the gap. With the Fermi level there, the La vacancy (3−) costs nothing. This is in the growth that favours n-type doping most, with chemical potentials, counted from the elements at 0 K, of −5.71 eV for La, −1.22 eV for S and −2.33 eV for O, in equilibrium with solid La₂O₃ from the Materials Project and solid La₂O₂S from the Materials Project.", "In that growth, with the Fermi level at the conduction-band bottom, the formation energies, in the order in which the acceptors would pin it, are −7.03 eV for the La vacancy (3−), −11.36 eV for the S vacancy (6−), −3.77 eV for interstitial O (2−), −8.41 eV for the S vacancy (5−, spin 1/2), −6.46 eV for O on La (4−, spin 1/2), −4.16 eV for O on La (3−), −6.33 eV for O on S (5−, spin 1/2), −4.46 eV for S on O (4−), −3.32 eV for S on O (3−, spin 1/2), −2.21 eV for S on O (2−), −5.44 eV for S on O (5−, spin 1/2), −2.08 eV for the La vacancy (2−, spin 1/2), −3.20 eV for O on S (4−), −0.32 eV for interstitial O (−, spin 1/2), −0.05 eV for O on S (3−, spin 1/2), 0.33 eV for O on La (2−, spin 1/2), 0.68 eV for S on O (−, spin 1/2), 3.05 eV for La on O (2−, spin 1/2), 4.09 eV for O on S (2−), 13.54 eV for La on O (3−), 5.25 eV for O on La (−), 6.27 eV for La on O (−) and 8.02 eV for O on S (−, spin 1/2). Where a defect costs more at a greater charge, by these energies it never takes that charge with the Fermi level in the gap. For O on La (5−), O on S (6−), O on S (8−) and a lower form of S on O (4−) there is only a rough estimate from PBEsol, by which each would pin the Fermi level later. Around the La vacancy (3−), its 8 nearest O (at first 2.38 to 2.84 Å away) move by 0.1 to 0.4 Å outwards.", "HSE06 often falls short in a gap this wide. DD-RSH-CAM, a hybrid whose exact exchange follows the crystal's screening in r²SCAN, puts the band edges 8.6 eV apart, by our DFT code and without spin–orbit coupling. In oxides that is often 0.5 eV or more too wide. With its edges in place of HSE06's, the same defects would give a p-type limit of 2.05 eV and an n-type limit of 3.15 eV. In our tests on four oxides and nitrides, published n-type limits lay within about 0.2 eV of DD-RSH-CAM's, and three p-type ones between the two hybrids'.", "Interstitial S (6+), interstitial S (5+), O on La (3+), O on La (2+), S on O (8+) and S on O (7+) are left out, since each doesn't hold that charge here, and takes electrons from the valence band or from distant atoms. Whether a defect holds a charge was tested only in PBEsol or r²SCAN, so a state that is left out might be held with the Fermi level between r²SCAN's band edge and HSE06's. One of the runs for each of O on La (5−), O on S (6−), O on S (8−), La on O (3−) and S on O (4−) gave no usable energy, so a cheaper form may have been missed."]}, "run_times": {"this_property": ["Our DFT code, r²SCAN single point (18 atoms, 36 k-points): 9 s on 4 vCPUs (AMD EPYC).", "Our DFT code, HSE06 single point with band energies (18 atoms, 30 k-points, bands at 3 k-points): 90 s on 16 vCPUs (AMD EPYC).", "Our DFT code, r²SCAN single point with band energies (18 atoms, 80 k-points, bands at 4 k-points): 16 s on 4 vCPUs (AMD EPYC).", "Our DFT code, r²SCAN DFPT Γ-point phonons, permittivity and Born charges with their ground state (18 atoms, 36 k-points, further k-points of its own for the field's response): 34 s on 16 vCPUs (AMD EPYC).", "pydefect, finite-size charge corrections, 173 runs: 2 to 4 s each on 4 vCPUs, summing to 7.5 min.", "Our DFT code, r²SCAN DFPT permittivity and Born charges with their ground state (18 atoms, 36 k-points, further k-points of its own for the field's response): 12 s on 16 vCPUs (AMD EPYC).", "Our DFT code, RPA@r²SCAN dielectric matrix at one q-point with its ground state (18 atoms, 3 k-points, 1,034 empty bands, 150 eV screening cutoff): 31 s on 16 vCPUs (AMD EPYC).", "Our DFT code, DD-RSH-CAM single point (18 atoms, 30 k-points): 64 s on 16 vCPUs (AMD EPYC).", "Our DFT code, DD-RSH-CAM's screened stand-in single point with band energies (18 atoms, 30 k-points, bands at 3 k-points): 1.7 min on 16 vCPUs (AMD EPYC).", "Its runs, timed or not, include those on the perfect crystal, and any on an element, but not those behind its hull of competing phases."]}}